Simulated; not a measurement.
{"material": "amorphous Ge₂₀Te₅₁Se₂₉", "family": "selector and phase-change alloys", "design": {"base": "Te", "second": "Ge", "second_percent": 20, "third": "Se", "third_percent": 29, "fourth": null, "fourth_percent": 0}, "nominal_atomic_percent": {"Ge": 20.0, "Se": 29.0, "Te": 51.0}, "method": "One cell of this glass, which learned potentials quenched from the melt and DFT then relaxed. One cell's values scatter about the glass's. The melts were cooled under a load, which was chosen to bring six trial glasses near their measured densities. So fast a quench leaves more disorder than a real glass has, and the composition may really crystallise or unmix. VASP then calculated the cells in r²SCAN+rVV10 at one k-point, without spin. A cell counts as relaxed if no force is over 0.15 eV/Å. A learned potential proposes how the ions follow a strain or a field, and directions in which it slides are pinned. That can leave one cell's modulus a fifth too high. The moduli are Voigt's averages, an upper bound. Neighbours are counted within 0.4 Å of the sum of their covalent radii but not across four-membered rings, and their means are over the atoms. The mean bond length averages each kind of bond's median. The formation energy is from the elements' crystals and molecules, whose runs had their own cutoff and k-meshes, with no correction. The electrons' responses are plain r²SCAN's. The spectrum is of independent electrons on a finer mesh, with the empty bands raised by HSE06's shift. Tauc's line is fitted where α is 100,000 to 400,000 per cm. The index is at 1550 nm, from that spectrum alone. The index leaves out the defects' absorption, below the Tauc gap or under 0.25 eV in r²SCAN. A nearly gapless cell's index can be a fifth from the others'.", "check_against_measurements": {"summary": "Against measurements on chalcogenide films and glasses, this method's mean error, and its root-mean-square error in a change, were: density 3% low and 4% (32 cases, and 1 with no value); Young's modulus 14% low and 20% (32 cases); index 7% high and 11% (18 cases); dielectric constant κ 4% high and 24% (8 cases, and 2 with no value); Tauc gap 22% low and 29% (27 cases). Over amorphous materials of all sorts, they were 1% high and 2% for 50 bond lengths, and 1% high and 13% for 53 coordination numbers. Between like materials the Tauc gap did no better than predicting no change. There were too few cases to judge dielectric constant κ. No formation energy or thermal conductivity was compared.", "properties": {"density": {"bar": "met", "least_change_taken_as_resolved": "10%"}, "Young's modulus": {"bar": "missed, with an error in a change of 20%, against a bar of 13% and 44% for predicting no change", "least_change_taken_as_resolved": "22%"}, "refractive index": {"bar": "missed, with an error in a change of 11%, against a bar of 3.5% and 22% for predicting no change", "least_change_taken_as_resolved": "13%"}, "mean bond length": {"bar": "missed, with an error in a change of 2.7% among films, against a bar of 2% and 22% for predicting no change", "least_change_taken_as_resolved": "4%"}, "mean coordination number": {"bar": "missed, with an error in a change of 13% (15% among films), against a bar of 10% and 69% for predicting no change", "least_change_taken_as_resolved": "17%"}}, "failed": {"Tauc gap, between like materials": "an error in a change of 29%, against a bar of 9% and 24% for predicting no change"}}, "atoms_in_the_cell": {"Ge": 20, "Se": 29, "Te": 51}, "density_g_per_cm3": 5.0, "youngs_modulus_gpa": 17.575, "mean_coordination": 2.46, "mean_bond_length_angstrom": 2.575, "formation_energy_ev_per_atom": -0.041, "refractive_index": 3.422, "tauc_gap_ev": 0.919, "bulk_modulus_gpa": 14.491, "shear_modulus_gpa": 6.771, "hse06_gap_between_levels_at_gamma_ev": 0.972, "failures": ["It gave no response to a field. Its Born charges missed their sum rule by over 0.1 e an atom, as a stalled run's can, and it is left out."], "structure_from_the_learned_potential": {"cubic_cell_side_angstrom": 14.915, "positions_angstrom": {"Ge": [[9.739, 3.518, 7.444], [7.657, 0.088, 14.46], [7.617, 0.661, 6.351], [1.786, 5.165, 13.2], [11.824, 3.704, 1.932], [5.496, 13.265, 11.72], [10.179, 0.658, 1.958], [6.785, 4.145, 5.224], [7.506, 4.485, 12.196], [3.703, 1.03, 13.323], [6.804, 8.271, 11.614], [4.665, 10.4, 4.762], [13.117, 4.553, 13.455], [14.211, 6.8, 7.709], [12.72, 4.385, 5.572], [4.541, 9.115, 1.91], [1.729, 5.404, 5.426], [14.623, 6.649, 10.772], [0.511, 1.847, 12.1], [4.815, 3.328, 13.198]], "Se": [[11.202, 4.786, 14.821], [6.867, 1.881, 4.456], [2.818, 11.404, 5.885], [12.026, 6.286, 6.883], [6.976, 3.326, 14.233], [6.124, 7.815, 9.361], [11.455, 2.427, 6.137], [4.804, 11.395, 2.579], [5.439, 4.172, 11.053], [12.629, 6.371, 12.035], [0.166, 5.059, 9.058], [1.562, 7.27, 12.12], [12.505, 5.421, 3.424], [4.285, 8.154, 4.075], [3.746, 5.044, 14.485], [8.344, 6.69, 12.522], [0.565, 7.467, 5.776], [13.413, 10.344, 6.9], [8.064, 2.033, 8.221], [5.36, 4.108, 7.166], [8.938, 5.03, 5.782], [0.092, 4.811, 14.841], [1.448, 1.04, 14.112], [13.137, 2.453, 12.304], [1.93, 3.624, 11.387], [14.002, 8.468, 9.399], [3.778, 14.863, 11.201], [2.617, 8.546, 0.635], [9.717, 2.877, 2.673]], "Te": [[8.112, 14.178, 2.767], [8.719, 6.096, 2.334], [5.47, 11.416, 9.925], [14.07, 10.821, 12.122], [13.329, 9.032, 0.526], [12.318, 11.824, 3.219], [8.059, 12.405, 0.635], [9.552, 3.11, 11.419], [4.629, 8.758, 12.917], [13.68, 1.905, 1.523], [8.281, 8.804, 2.635], [13.113, 13.268, 12.709], [4.732, 14.504, 0.306], [13.545, 1.402, 8.63], [1.072, 12.28, 0.765], [0.716, 0.221, 10.064], [6.185, 5.211, 2.898], [14.35, 14.146, 6.342], [2.461, 9.663, 7.753], [14.162, 12.245, 8.427], [10.974, 10.447, 6.154], [10.842, 12.547, 14.397], [9.601, 14.0, 5.659], [4.82, 11.965, 13.93], [12.382, 9.027, 3.116], [7.896, 8.235, 5.543], [12.377, 0.228, 3.303], [1.408, 0.662, 3.213], [7.751, 14.455, 11.818], [1.107, 9.82, 2.216], [10.689, 9.446, 14.49], [3.733, 6.011, 7.026], [3.555, 14.181, 4.199], [2.661, 11.498, 9.751], [6.888, 10.73, 6.09], [10.524, 0.55, 14.308], [10.792, 4.677, 9.541], [0.162, 3.374, 6.002], [14.874, 12.349, 4.179], [8.473, 7.558, 8.462], [5.782, 14.01, 7.383], [2.215, 5.183, 2.863], [8.149, 10.517, 11.772], [6.443, 8.413, 0.333], [9.579, 10.174, 8.633], [3.373, 2.737, 3.109], [3.551, 0.455, 6.697], [11.253, 0.425, 9.817], [10.659, 13.264, 8.169], [10.76, 9.561, 11.662], [1.767, 11.431, 13.212]]}}, "structure_relaxed_by_dft": {"cubic_cell_side_angstrom": 15.043, "positions_angstrom": {"Ge": [[9.785, 3.65, 7.579], [7.738, 0.179, 14.922], [7.808, 0.737, 6.568], [1.774, 5.195, 13.279], [11.94, 3.683, 1.918], [5.586, 13.484, 11.955], [10.495, 0.446, 2.119], [6.882, 4.094, 5.313], [7.493, 4.624, 12.291], [3.722, 1.091, 13.479], [6.874, 8.497, 11.596], [4.727, 10.558, 4.688], [13.242, 4.612, 13.599], [14.306, 6.776, 7.751], [12.735, 4.397, 5.597], [4.588, 9.272, 1.84], [1.642, 5.35, 5.374], [14.761, 6.659, 10.829], [0.455, 1.834, 12.29], [4.833, 3.378, 13.34]], "Se": [[11.311, 4.819, 14.953], [7.18, 1.837, 4.562], [2.958, 11.532, 5.947], [12.112, 6.34, 6.894], [6.993, 3.523, 14.372], [6.135, 8.116, 9.337], [11.45, 2.479, 6.253], [4.533, 11.565, 2.531], [5.424, 4.226, 11.173], [12.781, 6.412, 12.138], [0.113, 5.028, 9.116], [1.593, 7.279, 12.148], [12.473, 5.428, 3.459], [4.389, 8.3, 4.004], [3.734, 5.122, 14.575], [8.357, 6.84, 12.474], [0.55, 7.456, 5.852], [13.539, 10.361, 6.844], [8.056, 2.244, 8.392], [5.376, 4.111, 7.199], [8.971, 5.139, 5.88], [0.103, 4.91, 14.956], [1.468, 1.037, 14.276], [13.218, 2.429, 12.602], [1.862, 3.605, 11.507], [14.121, 8.472, 9.421], [3.835, 15.04, 11.359], [2.707, 8.598, 0.539], [9.887, 2.718, 2.65]], "Te": [[8.87, 13.709, 3.165], [8.688, 5.86, 2.248], [5.645, 11.682, 10.083], [14.142, 11.047, 11.981], [13.409, 9.082, 0.293], [12.598, 12.124, 3.12], [7.951, 12.591, 0.779], [9.642, 3.332, 11.588], [4.716, 9.036, 12.875], [13.923, 2.02, 1.541], [8.513, 8.625, 2.425], [13.076, 13.299, 13.044], [4.798, 14.703, 0.33], [13.541, 1.165, 8.882], [1.022, 12.275, 0.628], [0.609, 0.105, 10.341], [6.16, 5.137, 3.018], [14.504, 14.148, 6.382], [2.641, 9.842, 7.851], [14.058, 12.257, 8.457], [11.163, 10.622, 5.984], [10.734, 12.336, 14.541], [9.965, 14.283, 6.36], [4.862, 12.121, 14.083], [12.449, 9.369, 2.874], [7.976, 8.315, 5.311], [12.769, 0.387, 3.44], [1.472, 0.493, 3.358], [7.792, 14.753, 12.247], [0.988, 9.764, 1.982], [10.73, 9.291, 14.361], [3.701, 5.971, 6.889], [3.844, 14.52, 4.253], [2.828, 11.7, 9.812], [7.094, 10.882, 5.791], [10.71, 0.283, 14.588], [10.842, 4.862, 9.64], [0.056, 3.37, 6.063], [0.129, 12.424, 4.279], [8.402, 7.714, 8.257], [5.972, 14.154, 7.495], [2.125, 5.181, 2.827], [8.377, 10.66, 11.738], [6.507, 8.558, 0.276], [9.773, 10.211, 8.461], [3.308, 2.728, 3.182], [3.689, 0.409, 6.867], [11.193, 0.593, 10.159], [9.902, 13.487, 8.998], [10.896, 9.546, 11.515], [1.663, 11.479, 13.18]]}}, "run_times": ["melt and quench on a learned NEP in LAMMPS, and an anneal on PET-MAD-S 1.6, 6 runs (100 atoms): 719 to 939 s each on 4 vCPUs (AMD EPYC, Intel Xeon).", "r²SCAN+rVV10 relaxation in VASP, 6 runs (100 atoms): 600 to 1,326 s each on 16 vCPUs (AMD EPYC, Intel Xeon).", "r²SCAN response to a field in VASP, with no result: 74 s on 16 vCPUs (Intel Xeon).", "r²SCAN+rVV10 elastic constants in VASP, 6 runs (100 atoms): 806 to 1,618 s each on 16 vCPUs (AMD EPYC, Intel Xeon).", "HSE06 levels in VASP, 4 runs (100 atoms): 198 to 267 s each on 16 vCPUs (AMD EPYC, Intel Xeon).", "r²SCAN optical spectrum in VASP, 4 runs (100 atoms): 490 to 948 s each on 16 vCPUs (AMD EPYC, Intel Xeon).", "r²SCAN response to a field in VASP, 3 runs (100 atoms): 1,541 to 7,610 s each on 16 vCPUs (AMD EPYC, Intel Xeon).", "r²SCAN+rVV10 force constants in VASP, 2 runs (100 atoms): 575 to 734 s each on 16 vCPUs (AMD EPYC, Intel Xeon)."]}